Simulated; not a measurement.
{"formula": "KMnCl3", "space_group": "Pm-3m", "property": "electric field gradients and quadrupole couplings", "method": {"name": "r²SCAN+U (U = 1.7 eV on Mn)", "program": "dft", "known_error": "In our tests on 74 crystals, none a known magnet or with a U, 83 quadrupole couplings lay typically 10% from the measured ones, but small ones can be far off, and in four salts with nearly degenerate d orbitals Fe's Mössbauer splittings were mostly 1.6 to 3 times too large."}, "notes": ["The gradients are for atoms at rest. Vzz is the tensor's principal value of largest size. A coupling is the size of eQVzz/h, for the isotope's tabulated quadrupole moment Q (Stone, IAEA, INDC(NDS)-0833, 2021).", "The gradients are those of the magnetic state, whose order, uneven filling of the orbitals or slight distortion can give a site a gradient or an asymmetry that the structure's symmetry forbids. Where it makes a site's atoms differ, the largest is given. An NQR line leaves out the hyperfine field of that order, which would split it.", "The remaining notes are on the crystal's structure and ground state.", "In our tests on five chlorides and bromides, the gap in r²SCAN with a U was up to 1.5 eV too narrow.", "r²SCAN+U can choose the wrong magnetic order, or give one to a crystal that really has none."], "caution": "The crystal's structure or ground state is in some doubt; see the notes after the results.", "values": {"sites": {"K": {"Vzz_1e21_V_per_m2": 0.0}, "Mn": {"Vzz_1e21_V_per_m2": 0.0}, "Cl": {"Vzz_1e21_V_per_m2": 9.46, "asymmetry": 0.0, "Vzz_axis": "along ⟨100⟩ (towards a neighbouring Mn)", "isotope": "35Cl", "quadrupole_coupling_size_MHz": 18.7, "highest_NQR_line_MHz": 9.34}}}, "structure": {"cell": {"a": 5.025}, "sites": [["K", "1a", 0, 0, 0], ["Mn", "1b", 0.5, 0.5, 0.5], ["Cl", "3c", 0, 0.5, 0.5]], "relaxed_in": "r²SCAN+U (U = 1.7 eV on Mn)", "starting_structure": "a calculated one from the Materials Cloud three-dimensional crystals database, as copied in the data set Massive Atomic Diversity"}, "ground_state": {"method": "r²SCAN+U", "program": "dft", "energy_above_hull_meV_per_atom": 22, "magnetic_order": "antiferromagnetic"}, "notes_on_the_results": {"notes": ["Among the atoms of Cl, Vzz lies along 3 different directions.", "By Löwdin's projections, Cl's p orbital along the axis of Vzz holds 1.81 electrons, and the two across it 1.95 each on average. These counts move charge from anions to cations, so they compare only between sites with like neighbours, and to about 0.03 electron. In our tests an imbalance of under 0.2 electron followed the gradient poorly.", "The remaining notes are on the crystal's structure and ground state.", "The crystal lies 22 meV per atom above another structure of this formula, one from the Materials Project in space group Pnma."]}, "run_times": {"this_property": ["r²SCAN+U single point with electric field gradients (10 atoms, 6×6×6 k-mesh, spin-polarised): 20 s on 4 vCPUs (Intel Xeon).", "r²SCAN+U single point (10 atoms, 6×6×6 k-mesh, spin-polarised): 18 s on 4 vCPUs (AMD EPYC).", "Together these used 2.5 vCPU-minutes."]}}